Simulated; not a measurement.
{"material": "amorphous Si₇₀Ca₃₀ oxide", "nominal_atomic_percent": {"Ca": 11.11, "O": 62.96, "Si": 25.93}, "how_its_cells_were_made": "The learned potential PET-MAD-S 1.6 cooled 6 melts of about 100 atoms (starting temperature 3900 to 4500 K) at 85 to 98 K/ps, with its pressure corrected to DFT's, to 45% of their starting temperature, and then to 300 K in a few ps. VASP, in r²SCAN+rVV10 without spin, then relaxed each glass's atoms and volume at 0 K. Springs kept the hot anions from pairing. So fast a quench leaves more disorder than a real glass has, and the composition may really crystallise or unmix.", "cell": "Number 1 of 6. One cell's values scatter about the glass's.", "atoms_in_the_cell": {"Ca": 11, "O": 63, "Si": 26}, "structure": {"method": "A learned potential's quench, last relaxed in r²SCAN+rVV10 by our DFT code.", "cubic_cell_side_angstrom": 11.161, "positions_angstrom": {"Ca": [[6.03, 0.31, 1.73], [8.48, 5.06, 9.5], [3.43, 5.17, 0.22], [0.61, 8.25, 1.35], [9.64, 9.96, 3.99], [2.73, 0.8, 0.1], [8.82, 5.5, 2.36], [4.8, 9.59, 9.83], [10.14, 1.44, 7.28], [5.64, 0.9, 5.97], [4.21, 3.54, 4.63]], "O": [[1.99, 10.5, 4.86], [3.24, 4.39, 2.48], [3.63, 2.84, 10.89], [1.75, 0.67, 7.18], [10.29, 8.25, 7.86], [6.24, 2.6, 0.64], [5.74, 2.82, 9.23], [2.15, 9.22, 7.27], [7.17, 3.73, 4.9], [9.02, 8.37, 5.54], [6.01, 1.79, 3.58], [7.34, 4.0, 7.61], [10.54, 1.01, 2.86], [5.14, 3.05, 6.66], [0.75, 10.38, 0.35], [1.6, 6.53, 0.24], [7.53, 7.05, 3.78], [8.51, 2.6, 2.89], [9.89, 2.98, 9.15], [1.25, 6.04, 3.18], [4.62, 9.58, 0.89], [0.45, 4.17, 10.88], [4.3, 10.58, 3.26], [8.14, 4.49, 0.48], [10.63, 6.35, 9.81], [7.93, 1.62, 6.42], [0.62, 1.52, 10.29], [6.6, 4.3, 2.54], [7.95, 9.4, 7.67], [8.48, 0.36, 1.43], [6.45, 8.15, 5.87], [1.46, 7.36, 5.52], [3.9, 7.18, 9.78], [8.17, 6.0, 6.07], [9.45, 3.72, 6.05], [3.5, 1.4, 5.2], [9.39, 8.97, 0.66], [5.04, 0.66, 10.8], [10.43, 5.93, 4.77], [1.98, 0.78, 2.68], [11.03, 8.25, 3.55], [7.29, 7.48, 1.37], [2.55, 9.16, 2.59], [7.36, 9.62, 3.04], [5.87, 7.89, 8.35], [9.59, 0.0, 10.27], [1.37, 6.88, 8.09], [5.16, 5.27, 8.26], [10.39, 6.23, 1.17], [10.3, 5.65, 7.47], [9.97, 2.42, 0.67], [5.59, 5.14, 0.12], [3.73, 7.09, 7.04], [0.81, 3.3, 2.84], [8.1, 7.19, 9.98], [2.19, 4.24, 4.9], [0.34, 10.54, 8.78], [5.17, 8.01, 2.95], [5.48, 10.27, 7.32], [10.01, 10.54, 6.31], [0.8, 1.6, 4.95], [7.32, 9.7, 10.93], [2.88, 10.71, 9.37]], "Si": [[10.77, 2.84, 10.46], [9.66, 5.33, 6.05], [2.1, 0.82, 5.62], [7.02, 3.01, 3.45], [8.72, 10.41, 0.22], [0.23, 5.78, 0.01], [6.4, 8.99, 7.29], [6.61, 4.21, 0.85], [5.71, 3.79, 7.94], [4.21, 9.15, 2.33], [7.75, 7.37, 5.35], [7.88, 3.2, 6.27], [8.0, 8.12, 0.04], [5.1, 2.27, 10.62], [2.22, 7.63, 6.93], [0.08, 11.11, 10.28], [1.87, 10.51, 8.18], [6.8, 8.16, 2.77], [0.5, 6.96, 4.27], [2.66, 10.62, 3.42], [0.78, 1.78, 3.33], [1.92, 4.53, 3.37], [4.61, 6.8, 8.43], [10.96, 6.86, 8.33], [9.38, 9.22, 6.94], [9.37, 1.67, 1.9]]}}, "density": {"method": "The volume that VASP's r²SCAN+rVV10 gave after the learned potential's quench.", "known_error": "It was 4% from the measured density (root mean square) in 45 oxide glasses and dense films.", "g_per_cm3": 2.6}, "thermal_conductivity": {"method": "Calculated by the harmonic theory of Allen and Feldman, in r²SCAN+rVV10 without spin, by our plane-wave PAW DFT code. That relaxed the cell's atoms again at its volume, to 0.003 eV/Å, and found its force constants by perturbation theory, at 500 eV and Γ. They were interpolated to 4×4×4 wavevectors, with the long-ranged forces of the Born charges. A mode's diffusivity sums its couplings to the others by the heat flux, and we gave that sum's delta function a Gaussian's standard deviation of 1.3 meV, which is four spacings of the lower half of the modes. The modes have Bose–Einstein statistics, and the structure is frozen at every temperature. Anharmonicity, the long free paths of sound waves, any electrons' heat and a film's interfaces are left out.", "known_error": "It usually reads low, and it failed its check on films. For about 55 bulk oxide glasses at room temperature, it gave a median 0.8 of the measured value, and 0.65 to 1.1 for eight in ten. About a quarter of those were measured as diffusivities, which we multiplied by our own heat capacities. For 19 oxide and nitride films the median was 0.8 too, but that range was 0.5 to 1.6, and it predicted the changes between one laboratory's films no better than assuming none. In–Zn and In–Ga–Zn oxides read 0.45 to 0.75, and no oxide of Hf or Zr could be checked. Other temperatures are nearly unchecked, and the cold values can be much lower still, as Si₃N₄'s was at 100 K.", "at_300_k_w_per_m_k": 0.754, "along_x_y_and_z_at_300_k_w_per_m_k": [0.734, 0.782, 0.745], "by_temperature_w_per_m_k": {"100 K": 0.418, "150 K": 0.555, "200 K": 0.645, "250 K": 0.707, "300 K": 0.754, "400 K": 0.818, "500 K": 0.859, "600 K": 0.886}}, "dielectric_response": {"method": "Perturbation theory in r²SCAN+rVV10 by our DFT code, on a shifted 2×2×2 mesh, with the ions' part from the harmonic modes at Γ. One soft mode can dominate that part in a cell.", "known_error": "These weren't themselves checked against measurements. In 356 oxide cells both constants were a median 2% above those of a method in VASP, whose static constant erred by about 25% against measured oxides. That one was 1.6 to 1.8 times too high for five of nine films with much La or Zr, and only 0.4 to 0.6 of the four highest measured constants, those of Nb₂O₅, SrTa₂O₆, LaLuO₃ and a bismuth borate.", "electronic_dielectric_constant": 2.49, "static_dielectric_constant": 6.98, "mean_born_charges_e": {"Ca": 2.37, "O": -1.68, "Si": 3.07}}, "run_times": ["r²SCAN+rVV10 relaxation, perturbation theory with a field and Allen–Feldman sums in our DFT code (100 atoms): 460 s on 16 vCPUs (AMD EPYC)."]}